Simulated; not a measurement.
{"formula": "PuAs", "space_group": "Pm-3m", "property": "plasma frequency and Fermi velocity", "method": {"name": "r²SCAN", "program": "The DFT code and BoltzTraP2 26.3.1", "known_error": "In our tests on 28 metals, its plasma frequencies missed the measured ones by 13% in the median and were mostly too high, most of all in the magnets Fe and FeSn, at 1.7 and 2.6 times the measured."}, "notes": ["BoltzTraP2 interpolated the bands from 500 irreducible k-points. The sums over the Fermi surface are at 300 K, without spin–orbit coupling, averaged over magnetic domains. The plasma frequency is Drude's, unscreened. All electrons are taken to have one mean free path λ, which isn't calculated. Correlations that make electrons heavier are left out.", "In reality an actinide's 5f bands are much changed by spin–orbit coupling and by correlation, which are left out, so these figures are only a rough guide wherever those bands reach the Fermi level.", "These are the figures of the magnetic order that is given, and can change much with that order.", "The remaining notes are on the crystal's structure and ground state.", "A real form can lie above another if it is made at high pressure or temperature. DFT can also misrank two forms, as r²SCAN puts rutile above anatase, and hcp Co above bcc.", "A partly filled 5f shell has several states in r²SCAN, and a calculation can end in one that is up to 0.1 eV per atom above the lowest, with another gap and another ranking of the magnetic orders. In our tests, r²SCAN's volumes for metals with moments on plutonium ran from 6% too small to 10% too large.", "The ground state's moments on plutonium are the spins alone, without the orbital moments that spin–orbit coupling brings. The real moments on plutonium, and their order, may be quite different, and in many such metals they vanish.", "DFT can miss strong correlation in the 5f bands of plutonium, so the real states at the Fermi level may be quite different.", "r²SCAN can give a metal moments that are too large, or that the real one lacks, and can choose the wrong order."], "caution": "The crystal's structure or ground state is in some doubt; see the notes after the results.", "values": {"plasma_frequency_eV": 1.79, "rms_fermi_velocity_1e5_m_per_s": 2.09, "resistivity_times_mean_free_path_1e-16_ohm_m2": 39.6}, "structure": {"cell": {"a": 3.579}, "sites": [["Pu", "1a", 0, 0, 0], ["As", "1b", 0.5, 0.5, 0.5]], "relaxed_in": "r²SCAN", "starting_structure": "a calculated one from the Materials Project"}, "ground_state": {"method": "r²SCAN", "program": "dft", "energy_above_hull_meV_per_atom": 246, "magnetic_order": "antiferromagnetic"}, "notes_on_the_results": {"notes": ["On their own k-mesh, these sums have 0.64 states per eV and atom at the Fermi level.", "The remaining notes are on the crystal's structure and ground state.", "The crystal lies 246 meV per atom above another structure of this formula, one from the Materials Project in space group Fm-3m.", "In its magnetic order, a distortion strains the crystal by up to 2.0%, which is averaged out in the structure that is given.", "Spin–orbit coupling takes the ground state's density of states at the Fermi level from 0.76 to 1.41 per eV per atom. So large a change may come from a sharp peak, and is then unreliable."]}, "run_times": {"this_property": ["r²SCAN single point with band energies, 5 runs (4 atoms, 2,366 k-points, spin-polarised): from 21 s (bands at 90 k-points) to 36 s (bands at 320 k-points) on 16 vCPUs (AMD EPYC), summing to 2.1 min.", "BoltzTraP2, band interpolation and Boltzmann transport, 3 runs (4 atoms, 8 bands): from 4 s (90 irreducible k-points) to 6 s (500 irreducible k-points) on 4 vCPUs (Intel Xeon), summing to 14 s.", "Together these used 35 vCPU-minutes."]}}